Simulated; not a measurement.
{"formula": "Sc6PtGe2Se3", "space_group": "C2/m", "property": "orbital make-up of the electronic states", "method": {"name": "r²SCAN, with Löwdin's projections of the states", "program": "our DFT code", "known_error": "In our tests on 61 crystals, our DFT code and VASP agreed within 0.05 eV on a centre and 1 point on a share nine times in ten, but another choice of orbitals often changes a share by 10 to 60% of itself, and typically moves a centre by 0.1 eV, or by 0.3 for an early metal's d and 0.7 for a metal's p."}, "notes": ["Our DFT code projects the states on free atoms' orbitals, made orthogonal by Löwdin's method, and our own script averages over energy, so counts and shares are approximate.", "A shell's centre is the mean energy of the middle 80% of its filled states, over all its element's atoms, and its marks are the means around their 10% and 90% points. Its count includes its share of the bonds, so a formally empty shell has one too.", "Energies are from the Fermi level, and states are counted down to −12 eV, or −17 for Sc 3d, Ge 4s, Ge 4p and Se 4p. A shell may have gaps between its marks, so its centre is a mean and needn't be a level. Weight in a distant band can pull a mark far out, and the centre too.", "Densities of states are of both spins, and are converged to about 5%, except beside narrow peaks and in dips. Those at the Fermi level are averaged over about 0.1 eV, so beside a steep edge they take in its tail.", "The rest of the states lies in shells that aren't named, such as most elements' outer s, or in no orbital, as between the atoms. Most metals' empty p shells aren't projected on, so their neighbours' counts and shares take in part of that weight.", "The d shell of Sc is wide enough to take in part of the neighbours' states, so its weight in the filled states and at the Fermi level can be too high.", "These states are calculated without spin–orbit coupling, which would split Pt 5d and Se 4p."], "caution": "The crystal's structure or ground state is in some doubt; see the notes after the results.", "values": {"filled_shells": {"Sc 3d": {"electrons_per_atom": 1.8, "centre_eV": -2.64, "lower_mark_eV": -6.6, "upper_mark_eV": -0.3}, "Pt 5d": {"electrons_per_atom": 9.1, "centre_eV": -3.68, "lower_mark_eV": -4.4, "upper_mark_eV": -2.8}, "Ge 4s": {"electrons_per_atom": 1.5, "centre_eV": -8.44, "lower_mark_eV": -9.1, "upper_mark_eV": -6.7}, "Ge 4p": {"electrons_per_atom": 3.4, "centre_eV": -1.91, "lower_mark_eV": -4.2, "upper_mark_eV": -0.8}, "Se 4p": {"electrons_per_atom": 4.8, "centre_eV": -4.38, "lower_mark_eV": -5.7, "upper_mark_eV": -2.9}}, "states_at_the_fermi_level_per_eV_per_atom": 0.44, "mean_states_per_eV_per_atom_in_ranges_from_the_fermi_level": {"−1.5 to 0 eV": 0.38, "−0.3 to 0 eV": 0.38, "0 to 0.3 eV": 0.48, "0 to 1.5 eV": 0.54}, "shares_at_the_fermi_level_percent": {"Sc 3d": 76, "Ge 4p": 5, "Se 4p": 3, "Pt 5d": 3, "the rest": 14}, "states_at_the_fermi_level_per_eV_per_atom_of_its_element": {"Sc 3d": 0.67, "Pt 5d": 0.14, "Ge 4s": 0.002, "Ge 4p": 0.13, "Se 4p": 0.049}}, "structure": {"cell": {"a": 17.115, "b": 3.852, "c": 7.849, "beta": 105.55}, "sites": [["Sc", "4i", 0.1641, 0, 0.0887], ["Sc", "4i", 0.1702, 0, 0.5735], ["Sc", "4i", 0.4988, 0, 0.7578], ["Pt", "2a", 0, 0, 0], ["Ge", "4i", 0.3351, 0, 0.6703], ["Se", "2c", 0, 0, 0.5], ["Se", "4i", 0.332, 0, 0.169]], "relaxed_in": "r²SCAN", "starting_structure": "a calculated one from the Alexandria database"}, "ground_state": {"method": "r²SCAN", "program": "our DFT code", "energy_above_hull_meV_per_atom": 88, "magnetic_order": "ferromagnetic", "kind_of_order_is_decided_in_this_method": false}, "notes_on_the_results": {"notes": ["Within 1.5 eV of the Fermi level the density of states, per eV and atom and averaged over about 0.1 eV, is highest (0.87) at the upper end of that range. Within 1.5 eV of the Fermi level it is lowest (0.25) at −0.55 eV.", "The remaining notes are on the crystal's structure and ground state.", "The magnetic order is undecided, since the lowest states are too close to rank with confidence. DFT often gives a metal weak moments that the real one lacks, so this one's may not be real.", "The moments vanish in a run with spin–orbit coupling, so the magnetic order that is given may exist only without it."]}, "run_times": {"this_property": ["Our DFT code, r²SCAN single point with density of states (12 atoms, 500 k-points, 2,916-point k-mesh for the density of states, spin-polarised): 2.6 min on 16 vCPUs (AMD EPYC)."]}}